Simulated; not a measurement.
{"formula": "Y2MgCrO6", "space_group": "P-1", "property": "altermagnetism and spin splitting", "method": {"name": "r²SCAN+U (U = 1 eV on Cr)", "program": "dft", "known_error": "Its classing of a given order agreed with a second analysis for all 137 antiferromagnets in our tests, so it is as sure as the calculated order and structure."}, "notes": ["These values belong to the calculated collinear order, which may well not be the real one, and another order would have others.", "In the calculated order, spins are parallel out to 5.31 Å, and opposed in all of the Cr–Cr pairs at 5.36 Å and in half at 5.38 Å. The real crystal's pattern can be another.", "The remaining notes are on the crystal's structure and ground state.", "r²SCAN+U can choose the wrong magnetic order, or give one to a crystal that really has none."], "caution": "The crystal's structure or ground state is in some doubt; see the notes after the results.", "structure": {"cell": {"a": 5.314, "b": 5.381, "c": 5.362, "alpha": 91.33, "beta": 119.1, "gamma": 119.15}, "sites": [["Y", "2i", 0.4977, 0.7252, 0.2472], ["Mg", "1a", 0, 0, 0], ["Cr", "1g", 0, 0.5, 0.5], ["O", "2i", 0.1204, 0.3187, 0.8103], ["O", "2i", 0.1299, 0.3216, 0.3238], ["O", "2i", 0.4727, 0.8461, 0.7417]], "relaxed_in": "r²SCAN+U (U = 1 eV on Cr)", "starting_structure": "a calculated one from the Alexandria database"}, "values": {"is_altermagnet": false, "largest_spin_moment_within_a_sphere_μB": 1.66}, "ground_state": {"method": "r²SCAN+U", "program": "dft", "energy_above_hull_meV_per_atom": 54, "magnetic_order": "antiferromagnetic", "kind_of_order_is_decided_in_this_method": false}, "notes_on_the_results": {"notes": ["It isn't an altermagnet, since a translation takes one spin's atoms to the other's, which makes the two spins' bands the same at every k-point. None of the orders that were searched is one.", "The remaining notes are on the crystal's structure and ground state.", "Another structure of this formula, one from our own calculations in space group P2_1/c, lies 51 meV per atom below the crystal.", "The magnetic order is undecided, since the lowest states are too close to rank with confidence.", "The gap depends on the order: in r²SCAN+U and on the same k-points, another state, with a net moment of 2.0 μB per formula unit, has a gap that is 0.29 eV narrower.", "In our tests on oxides of tetravalent or pentavalent Cr, so narrow a gap in r²SCAN with a U was typically a quarter of HSE06's. So it may be several times too narrow, though the only one that we could set against measurement was too wide."]}}